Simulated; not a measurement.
{"material": "Al2CuMg", "structure_type": "space group Cmcm", "space_group": "Cmcm (63)", "method": "Plane-wave PAW DFT, on a perfect, fully ordered crystal. r²SCAN, PBEsol and RPBE each relaxed it at 0 K within its space group, and searched its primitive cell for a lower electronic or magnetic state. Each keeps its own lattice. The main method is r²SCAN, whose lattice and moments any further method takes, with no such search. Spin–orbit coupling is left out unless it's named. The linearised Boltzmann equation was solved with harmonic phonons and their couplings from density-functional perturbation theory. It leaves out thermal expansion, anharmonicity, defects, and scattering by other electrons or by spins. A mean resistivity is that of the mean conductivity. A mean free path is the Fermi surface's ρλ over the resistivity, unless it's weighted by the current.", "lab_check": "This method missed its lab check. At room temperature the main method differed from the measured phonon-limited resistivities of 10 compounds by a factor of 1.6 on average (7 too low). Studies of one compound can differ by 70%. It differed from 16 less certain values, most of which include defects' resistance, by a factor of 1.9 on average (15 too low).", "conventional_cell_by_method": {"r²SCAN": {"a_A": 3.98, "b_A": 9.2258, "c_A": 7.0678}, "PBEsol": {"a_A": 3.9612, "b_A": 9.2223, "c_A": 7.0821}, "RPBE": {"a_A": 4.0483, "b_A": 9.3789, "c_A": 7.1884}}, "primitive_cell_in_r²SCAN": {"vectors_A": [[1.99, -4.6129, 0.0], [1.99, 4.6129, 0.0], [0.0, 0.0, 7.0678]], "fractional_sites": [["Mg", 0.9351, 0.0649, 0.25], ["Mg", 0.0649, 0.9351, 0.75], ["Al", 0.6455, 0.3545, 0.4446], ["Al", 0.6455, 0.3545, 0.0554], ["Al", 0.3545, 0.6455, 0.5554], ["Al", 0.3545, 0.6455, 0.9446], ["Cu", 0.2199, 0.7801, 0.25], ["Cu", 0.7801, 0.2199, 0.75]]}, "by_method": {"r²SCAN": {"resistivity_uohm_cm": {"295 K": {"along a": 5.6, "along b": 8.83, "along c": 5.12, "mean": 6.16}, "373 K": {"along a": 7.37, "along b": 11.7, "along c": 6.75, "mean": 8.12}, "673 K": {"along a": 13.9, "along b": 22.0, "along c": 12.8, "mean": 15.3}}, "at_295_K": {"mean_free_path_nm": {"along a": 20.2, "along b": 18.2, "along c": 20.2}, "current_weighted_mean_free_path_nm": {"along a": 22.4, "along b": 20.1, "along c": 22.4}}, "on_the_0_K_Fermi_surface": {"electron_phonon_coupling": 0.26, "transport_coupling": {"along a": 0.246, "along b": 0.252, "along c": 0.24}, "log_mean_phonon_meV": 23.9, "squared_plasma_energy_eV2": {"along a": 47.5, "along b": 30.7, "along c": 50.5}}}, "PBEsol": {"resistivity_uohm_cm": {"295 K": {"along a": 5.19, "along b": 8.15, "along c": 4.67, "mean": 5.66}, "373 K": {"along a": 6.84, "along b": 10.8, "along c": 6.15, "mean": 7.46}, "673 K": {"along a": 13.0, "along b": 20.5, "along c": 11.7, "mean": 14.2}}, "at_295_K": {"mean_free_path_nm": {"along a": 21.3, "along b": 19.5, "along c": 22.0}, "current_weighted_mean_free_path_nm": {"along a": 23.6, "along b": 21.5, "along c": 24.1}}, "on_the_0_K_Fermi_surface": {"electron_phonon_coupling": 0.238, "transport_coupling": {"along a": 0.225, "along b": 0.228, "along c": 0.216}, "log_mean_phonon_meV": 23.7, "squared_plasma_energy_eV2": {"along a": 46.8, "along b": 30.2, "along c": 50.0}}}, "RPBE": {"resistivity_uohm_cm": {"295 K": {"along a": 5.93, "along b": 9.12, "along c": 5.5, "mean": 6.52}, "373 K": {"along a": 7.77, "along b": 12.0, "along c": 7.21, "mean": 8.55}, "673 K": {"along a": 14.6, "along b": 22.6, "along c": 13.6, "mean": 16.1}}, "at_295_K": {"mean_free_path_nm": {"along a": 19.1, "along b": 17.9, "along c": 19.4}, "current_weighted_mean_free_path_nm": {"along a": 21.1, "along b": 19.7, "along c": 21.4}}, "on_the_0_K_Fermi_surface": {"electron_phonon_coupling": 0.26, "transport_coupling": {"along a": 0.245, "along b": 0.245, "along c": 0.238}, "log_mean_phonon_meV": 22.3, "squared_plasma_energy_eV2": {"along a": 45.3, "along b": 29.5, "along c": 47.4}}}}, "mean_resistivity_at_295_K": {"range_across_methods_as_percent_of_their_mean": 14.0, "over_copper's_in_the_same_functional": {"r²SCAN": 3.71, "PBEsol": 3.49, "RPBE": 3.49}}, "convergence_in_r²SCAN_at_295_K": {"meshes": {"electrons": [16, 16, 8], "phonons": [4, 4, 2], "scattering": [16, 16, 8]}, "compared_with": "only a scattering mesh of half the divisions", "largest_change_of_the_resistivity_along_an_axis_percent": 0.8}, "run_times": ["r²SCAN relaxation of the crystal, with a search for lower electronic states, in the DFT code (8 atoms): 129 s on 32 vCPUs (AMD EPYC).", "PBEsol relaxation of the crystal, with a search for lower electronic states, in the DFT code (8 atoms): 93 s on 32 vCPUs (AMD EPYC).", "RPBE relaxation of the crystal, with a search for lower electronic states, in the DFT code (8 atoms): 78 s on 32 vCPUs (AMD EPYC).", "r²SCAN phonons and phonon-limited resistivity, in the DFT code, 2 runs (8 atoms): 1,421 to 1,708 s each on 32 vCPUs (AMD EPYC).", "PBEsol phonons and phonon-limited resistivity, in the DFT code, 2 runs (8 atoms): 872 to 1,134 s each on 32 vCPUs (AMD EPYC).", "RPBE phonons and phonon-limited resistivity, in the DFT code, 2 runs (8 atoms): 1,103 to 1,258 s each on 32 vCPUs (AMD EPYC)."]}